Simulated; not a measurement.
{"formula": "Ti2S3", "space_group": "Cc", "property": "barrier to an atom's migration", "of": {"atom": "S", "mechanism": "vacancy", "path": "the easiest that leads in all three directions"}, "method": {"name": "r²SCAN in a supercell, on paths from nudged elastic bands in the learned potential PET-OMat", "program": "The DFT code, with UPET 0.3.1 and ASE 3.30 for the paths", "known_error": ""}, "notes": ["The barrier is the least energy, above the lowest form of one isolated vacancy, at which the hops that were found join into one network in three directions. The energy to make the vacancy, its binding to other defects, and zero-point motion are left out.", "The supercell has 60 atoms and repeats every 10.3 Å, with the crystal's lattice held. The vacancy is neutral, since the crystal is a metal.", "The potential's own figures and the size corrections come from structures that the learned potential PET-OMat relaxed and DFT didn't. The potential was trained on PBE.", "Each energy has its own size correction, for the strain between the defect and its periodic copies, which the potential finds in a cell of 300 atoms.", "The limiting hop is that of DFT's path, and needn't be the one that sets the potential's own barrier.", "PET-OMat takes no spins as input, and learned mostly from parallel ones.", "An element's sites are numbered in the order in which the structure lists them.", "The search follows a limited number of forms and hops, and can miss a lower path.", "Fixed settings of the search for hops, unless a run says otherwise: BFGS relaxes the defect's forms to 0.015 eV/Å or for 150 steps, whichever comes first. Each hop is first relaxed halfway along, in up to 5 of the roomiest ways past the atoms in between. Only hops that may bear on a barrier, and a few more, get a band, by one of those ways. Another way gets one only if its middle lies below that band's top, so a lower way can be missed. A band starts with 5 to 9 images between its ends, and has springs of 1 eV/Å² and the improved tangent. FIRE moves it to 0.3 eV/Å or for 25 steps, and then, with its top image climbing and looser limits for the others, to 0.04 eV/Å or for 80 steps. A band that passes a resting place is split there. A top image that hasn't settled is then moved on its own, by BFGS. A hop is given up if its ends relax to other places, if over 0.12 eV/Å is left on its top image, or if an atom jumps over 2.2 Å between images. In a larger cell BFGS relaxes each form and saddle to 0.01 eV/Å or for 110 steps, with a saddle kept from moving along its unstable mode, or along its band if none is found. It counts as lost there if its fastest atom's distance to one of its 4 nearest neighbours changes by over 0.3 Å. Any band still running 120 minutes into the search is stopped, and so is any relaxation at 180 minutes.", "Fixed settings of the denser bands in PET-OMat: up to 12 hops that still have no saddle, and may decide the easiest path or the barrier that was asked for, get such bands from two starts, and keep the lower. Those have 7 to 35 images between their ends, whatever number the run has set, and springs of 5 eV/Å². FIRE moves them whole for up to 250 steps, and only then do their top images climb, by BFGS. They are given up 220 minutes into the search, and in this potential the search's other two limits on time are 180 minutes longer than usual.", "Fixed settings of DFT's correction of a hop: it takes up to 10 quasi-Newton steps, which start from the potential's force constants and move no atom over 0.2 Å. They end once the next is predicted to change the energy by under 0.02 eV, or 0.06 after the last that is allowed, and that change is added. A saddle whose first forces reach 0.15 eV/Å (rms) is also tested by a step off it, if any step is left."], "caution": "Some of these results are doubtful; see the notes after them.", "structure": {"cell": {"a": 10.3, "b": 5.943, "c": 11.954, "beta": 106.57}, "sites": [["Ti", "4a", 0, 0.0774, 0], ["Ti", "4a", 0.078, 0.4162, 0.2339], ["Ti", "4a", 0.1705, 0.4135, 0.5032], ["Ti", "4a", 0.3281, 0.0878, 0.9998], ["S", "4a", 0.0397, 0.2444, 0.6262], ["S", "4a", 0.1233, 0.0873, 0.373], ["S", "4a", 0.2108, 0.2455, 0.1268], ["S", "4a", 0.2883, 0.4178, 0.873], ["S", "4a", 0.3728, 0.251, 0.6262], ["S", "4a", 0.4608, 0.081, 0.3779]], "relaxed_in": "r²SCAN", "starting_structure": "a guess, made by putting other elements into another crystal's structure, and relaxing or resizing it with learned potentials"}, "values": {"barrier_in_all_three_directions_eV": 2.16, "hops_calculated_in_DFT": [{"between": "S6 and S1", "length_Å": 3.49, "saddle_above_the_lowest_form_eV": 2.16}, {"between": "S6 and S5", "length_Å": 3.49, "saddle_above_the_lowest_form_eV": 2.17}, {"between": "S4 and S3", "length_Å": 3.46, "saddle_above_the_lowest_form_eV": 2.22}, {"between": "S4 and S1", "length_Å": 3.47, "saddle_above_the_lowest_form_eV": 2.28}, {"between": "S2 and S3", "length_Å": 3.45, "saddle_above_the_lowest_form_eV": 2.36}, {"between": "S2 and S5", "length_Å": 3.46, "saddle_above_the_lowest_form_eV": 2.36}], "energy_above_the_lowest_form_eV": {"S6": 0.0, "S2": 0.06, "S4": 0.06}, "neighbours_of_the_moving_atom": {"at_the_limiting_saddle": "1 Ti at 2.17 Å and 4 S at 2.91 to 3.24 Å", "nearest_other_atom_there": "Ti at 3.20 Å", "nearest_Ti_there_had_they_not_moved": "2.03 Å", "nearest_Ti_when_it_is_on_its_lattice_site": "4 at 2.36 to 2.48 Å"}, "size_correction_in_the_barrier_eV": 0.03, "by_the_learned_potential_alone": {"barrier_in_all_three_directions_eV": 2.23, "energies_along_the_limiting_hop_without_size_correction_eV": [0.09, 0.55, 1.4, 2.07, 2.37, 2.12, 1.4, 0.6, 0.25], "limiting_hop_bows_by_Å": 0.3}}, "ground_state": {"method": "r²SCAN", "program": "dft", "energy_above_hull_meV_per_atom": 0, "magnetic_order": "antiferromagnetic", "kind_of_order_is_decided_in_this_method": false}, "notes_on_the_results": {"notes": ["Those differ slightly, which adds to the error of any difference between the runs, and can by itself fail a check.", "As the potential relaxes it, without DFT, the vacancy is lowest at S2. It is 0.01 eV higher at S4, 0.05 eV higher at S6, 0.19 eV higher at S5 and 0.26 eV higher at S1.", "The potential's figures are counted from its own lowest form, which it puts 0.05 eV below the one that is lowest in r²SCAN.", "The path also needs 3 other kinds of hop, with lower saddles, which this calculation left to the potential.", "The supercell's net moment is 0.4 μB with the vacancy at rest, and 1.3 at the saddle. Each was started from one pattern of spins, and other states of the spins or orbitals, which weren't searched, could shift the barrier.", "On the potential's vacancy and saddle, r²SCAN found forces of 0.13 eV/Å (rms). Relaxing them in r²SCAN moved atoms by up to 0.12 Å. That took 1 step for the vacancy and 2 steps for the saddle.", "Of 40 candidate hops, the potential has a finished band for 34. The search dropped 2 of the 40 beforehand, for lying over about 5 eV halfway or for sliding to another resting place. With no correction for the cell's size, it has the limiting hop's top at 2.37 eV. The lowest hops that this calculation left to the potential are one from S6 to S2, of 3.39 Å, with its top at 1.38 eV; one from S6 to S4, of 3.39 Å along a, at 1.39 eV; one from S2 to S4, of 3.40 Å in the ab plane, at 1.46 eV. Those with no finished band include one from S6 to S3, of 3.49 Å, whose roughly relaxed middle lies at 2.85 eV.", "The easiest path, which crosses the crystal along ⟨110⟩, or along a like direction in a separate row, takes 1.83 eV, by a calculation that rests partly on structures which only the potential relaxed.", "In the supercell the potential has 1.85 eV for the saddle that limits its own easiest path, and on the same structures, with no atom moved, a second potential, MACE-MPA-0, has 1.84 eV.", "The remaining notes are on the crystal's structure and ground state.", "The magnetic order is undecided, since the lowest states are too close to rank with confidence. DFT often gives a metal weak moments that the real one lacks, so this one's may not be real."]}, "run_times": {"this_property": ["The learned potential PET-OMat, relaxations and nudged elastic bands for a vacancy's hops, then single points of the smaller cell in MACE-MPA-0 (59 atoms, at least 34 paths, minima and saddles relaxed again with 299 atoms): 9.8 min on 16 vCPUs (AMD EPYC).", "The learned potential PET-OMat, finite-difference Hessian to precondition DFT's steps, 9 runs (59 atoms): 25 to 44 s each on 4 vCPUs (AMD EPYC), summing to 5.4 min.", "r²SCAN single point, 19 runs (59 atoms, 48 k-points, spin-polarised): 2.8 to 22 min each on 16 vCPUs, summing to 2.0 h.", "r²SCAN single point, with its SCF unconverged, 3 runs (59 atoms, 48 k-points, spin-polarised): 26 min to 3.4 h each on 16 vCPUs, summing to 4.8 h.", "r²SCAN single point, 3 runs (59 atoms, 48 k-points, spin-polarised): 37 to 47 min each on 32 vCPUs (Intel Xeon), summing to 2.1 h.", "r²SCAN single point (59 atoms, 48 k-points, spin-polarised): 18 min on 16 vCPUs (AMD EPYC).", "Together these used 182 vCPU-hours."]}}